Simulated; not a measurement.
{"material": "amorphous SiO₂/largely crystalline HfO₂ with an oxide layer of 75% Nb and 25% Li", "family": "dipole layers between amorphous silica and largely crystalline hafnia", "design": {"dopant": "Li", "codopant": "Nb", "share": 75}, "added_cations_1e14_per_cm2": {"Li": 1.81, "Nb": 5.44}, "method": "Learned potentials made this structure. NEP89 quenched the two films, and PET-MAD relaxed them, and then, with every mass set to 25 u, melted the middle of the stack at 5000 K, held it at 3200 K for 4.5 ps, cooled it to 1400 K in 9 ps and then to 100 K, and relaxed it. r²SCAN at 500 eV (PAW, Γ point, dipole correction) then relaxed it for up to 12 steps, towards 0.12 eV/Å. Atoms tagged 0 stayed where the potentials put them, and those tagged 2 moved as one body. The undoped stacks' and crystalline oxides' values were calculated beforehand in the DFT code, with the same PAW files. A threshold shift is the vacuum step of a blank, which is the same stack with a layer of HfO₂, less this stack's.", "check_against_measurements": "This method missed its check: for six elements, differences between mean shifts were 0.32 V off, where 0.25 was allowed and predicting no change gives 0.44. That supports a large change's direction, and not its size. The other quantities are unchecked. No measured shift was compared for Li. No measured shift was compared for Nb.", "limits": "There is no silicon channel, gate metal or fixed charge, and the layer was put at the interface by hand. The potentials have no explicit long-range electrostatics. PET-MAD's energies favour large dipoles more than r²SCAN's do, so it probably exaggerates differences between layers. The slab's free faces can set its gap. The melt's height is fixed by an assumed volume for each oxide, which the added thickness mostly repeats.", "note": "This is one small glass. Its step scatters from glass to glass by 0.6 to 1.2 V, depending on the layer, so only the mean of many is a prediction. A state's shares are as the DFT code divides it among the atoms, and another division would give other shares.", "zero_of_the_shifts": "The blank only adds HfO₂ to HfO₂, which should shift nothing, yet its vacuum step lies 0.26 ± 0.05 V from that of the stack with no layer, for an unknown cause. So the zero of these shifts is unsure by about that much, and those from the blank were mostly more negative than the measured ones.", "threshold_shift_of_all_cells_V": {"mean": -0.38, "standard_error": 0.066, "cells": 128, "mean_from_the_stack_with_no_layer": -0.116}, "r2SCAN": {"vacuum_step_hafnia_less_silica_eV": -2.017, "slab_gap_eV": 2.37, "highest_filled_state_shares": {"Si": 0.05, "O": 0.94, "Hf": 0.0, "Nb": 0.0, "Li": 0.02}, "lowest_empty_state_shares": {"Si": 0.0, "O": 0.31, "Hf": 0.03, "Nb": 0.65, "Li": 0.0}, "threshold_shift_V": 0.401, "largest_force_left_eV_per_angstrom": 0.08, "dopants": {"Li": {"effective_coordination_number": 2.45, "oxygen_bond_angstrom": 1.901, "share_of_its_oxygens_on_Si": 0.67, "share_of_its_oxygens_on_Hf": 0.33}, "Nb": {"effective_coordination_number": 5.03, "oxygen_bond_angstrom": 1.938, "share_of_its_oxygens_on_Si": 0.25, "share_of_its_oxygens_on_Hf": 0.64}}, "Si_O_Si_bridges": 44, "oxygens_on_one_Si": 8, "O_O_bonds": 0}, "structure_from_the_learned_potentials": {"cell_angstrom": [10.5, 10.5, 29.0], "elements": "Si O Si O O O O O O Si O O O O Si Si O Si O Si O O O O Si O Si Si O O Si O O Si Si Si O O O Si O Si O O O Si Si Si Si O O O O O O O O O O O Si Si O O Si O O Si O O O O Hf O O O O O O O O O O O Hf Hf Hf O Hf O O O O O Hf Hf O O Hf O Hf O O O Hf O O O O Hf Hf O O Hf O O O O Hf Hf O O Hf Hf O O Hf O O Hf O O O Hf Hf O O O Hf O Hf O Hf O O O Nb O O O O Li O O Nb Li O O O O Nb O O O O Nb Nb Nb", "tags": "111010101100101011100001100001100000100110101101111001101110001000011100111121222112111212221112212122221211222122212111211211122111122112212222111111111111111111111111", "positions_angstrom": [[4.225, 8.629, 11.899], [10.267, 1.082, 10.277], [1.728, 8.088, 13.459], [9.895, 1.526, 6.232], [6.451, 1.947, 12.26], [2.95, 8.216, 5.51], [4.763, 7.116, 12.15], [3.954, 6.67, 8.935], [9.078, 2.64, 12.362], [7.883, 1.689, 13.003], [7.539, 0.433, 5.464], [5.524, 9.154, 5.435], [1.271, 7.268, 12.118], [8.316, 4.594, 7.876], [6.751, 9.04, 10.795], [4.426, 3.384, 8.758], [2.189, 0.847, 14.738], [7.231, 4.543, 9.051], [1.973, 2.479, 10.495], [0.412, 2.685, 6.775], [1.203, 8.597, 7.421], [1.874, 0.763, 8.399], [1.94, 2.366, 6.359], [7.369, 5.903, 9.909], [8.095, 6.447, 11.261], [10.326, 4.081, 6.21], [7.068, 9.426, 5.905], [8.041, 10.284, 8.505], [0.317, 2.795, 8.404], [5.938, 8.218, 9.66], [0.773, 0.307, 14.158], [9.375, 7.399, 7.456], [2.1, 6.208, 7.004], [9.219, 7.242, 5.838], [4.06, 9.236, 6.165], [2.875, 1.327, 7.209], [4.687, 1.764, 16.143], [3.12, 4.274, 8.43], [8.546, 5.795, 5.513], [6.067, 3.009, 11.12], [5.611, 9.526, 11.881], [1.636, 7.568, 6.232], [7.889, 8.055, 11.362], [5.764, 4.244, 8.405], [7.337, 3.379, 10.207], [9.89, 1.282, 11.821], [8.265, 1.59, 6.341], [4.42, 8.185, 9.14], [0.555, 6.853, 10.689], [4.77, 2.627, 10.208], [7.494, 10.25, 10.014], [0.289, 7.352, 5.305], [3.415, 0.221, 6.166], [9.68, 6.099, 11.163], [3.563, 8.794, 10.406], [9.588, 9.929, 8.169], [5.311, 4.247, 11.89], [0.645, 9.216, 13.889], [8.649, 0.328, 12.446], [7.849, 1.303, 7.919], [10.303, 8.498, 8.219], [2.657, 5.803, 8.479], [1.535, 6.008, 9.687], [7.112, 9.356, 7.537], [8.732, 4.411, 6.332], [4.313, 8.902, 7.716], [8.168, 8.371, 5.304], [1.049, 1.785, 9.453], [10.146, 0.793, 15.21], [0.064, 8.117, 9.778], [4.19, 2.051, 7.855], [7.878, 3.098, 5.839], [3.136, 9.397, 19.323], [2.778, 1.485, 17.783], [0.91, 5.836, 20.049], [3.525, 5.358, 13.812], [0.951, 4.154, 23.695], [0.52, 2.665, 19.534], [4.452, 4.154, 23.695], [0.952, 9.403, 23.696], [9.704, 1.745, 21.686], [4.288, 0.489, 20.051], [4.653, 9.767, 15.25], [7.952, 9.402, 23.695], [5.858, 8.961, 16.661], [4.126, 3.297, 17.226], [6.218, 4.389, 19.547], [4.454, 9.403, 23.695], [2.666, 5.828, 19.149], [6.203, 9.72, 21.876], [6.201, 1.747, 21.686], [9.704, 9.72, 21.875], [5.848, 7.344, 15.272], [1.869, 7.277, 14.905], [1.179, 7.86, 16.995], [2.702, 8.252, 23.266], [4.449, 6.962, 23.633], [9.475, 4.774, 18.485], [9.703, 3.003, 23.268], [9.671, 0.665, 17.909], [4.453, 5.588, 22.165], [7.955, 4.153, 23.696], [7.955, 6.961, 23.636], [4.454, 1.713, 23.643], [9.62, 6.668, 19.357], [2.702, 4.472, 21.877], [4.187, 9.71, 17.645], [6.17, 7.176, 17.8], [9.704, 4.467, 21.873], [6.203, 3.002, 23.269], [9.704, 8.252, 23.267], [6.423, 9.695, 18.614], [0.953, 6.961, 23.64], [4.454, 0.341, 22.17], [2.697, 6.998, 21.682], [4.543, 5.524, 20.023], [0.954, 1.712, 23.641], [2.496, 3.429, 15.836], [9.27, 2.71, 18.707], [6.418, 7.906, 19.68], [2.704, 1.75, 21.688], [2.774, 3.904, 18.707], [9.805, 9.966, 19.476], [2.703, 3.004, 23.27], [2.776, 7.611, 18.247], [6.063, 4.37, 17.573], [2.363, 2.102, 19.596], [6.204, 4.47, 21.878], [6.204, 6.996, 21.684], [6.304, 1.118, 19.378], [7.64, 5.92, 19.97], [1.272, 0.146, 20.001], [8.459, 8.362, 19.636], [7.954, 0.338, 22.168], [0.952, 5.59, 22.166], [4.517, 8.333, 20.109], [0.454, 4.953, 15.013], [7.953, 1.711, 23.638], [0.954, 0.34, 22.169], [1.485, 5.741, 17.18], [7.955, 5.587, 22.166], [9.706, 6.995, 21.684], [6.203, 8.253, 23.266], [2.704, 9.724, 21.878], [8.108, 0.478, 20.116], [7.673, 1.77, 14.602], [9.85, 5.062, 16.519], [9.77, 6.969, 17.219], [8.096, 5.472, 15.943], [1.79, 9.679, 16.723], [7.366, 1.691, 17.606], [3.285, 2.208, 11.506], [7.285, 5.885, 12.567], [9.649, 3.088, 16.687], [3.409, 0.315, 16.135], [0.885, 2.309, 15.963], [0.407, 8.352, 18.928], [7.605, 9.852, 16.089], [7.608, 3.021, 19.811], [4.045, 5.353, 16.538], [6.238, 5.766, 16.19], [5.908, 4.681, 14.689], [3.092, 8.897, 13.018], [0.705, 1.054, 12.727], [5.008, 2.737, 19.122], [5.431, 5.622, 13.093], [2.459, 5.21, 15.339], [8.424, 0.971, 16.192]]}, "structure_after_r2SCAN": {"cell_angstrom": [10.5, 10.5, 29.0], "elements": "Si O Si O O O O O O Si O O O O Si Si O Si O Si O O O O Si O Si Si O O Si O O Si Si Si O O O Si O Si O O O Si Si Si Si O O O O O O O O O O O Si Si O O Si O O Si O O O O Hf O O O O O O O O O O O Hf Hf Hf O Hf O O O O O Hf Hf O O Hf O Hf O O O Hf O O O O Hf Hf O O Hf O O O O Hf Hf O O Hf Hf O O Hf O O Hf O O O Hf Hf O O O Hf O Hf O Hf O O O Nb O O O O Li O O Nb Li O O O O Nb O O O O Nb Nb Nb", "tags": "111010101100101011100001100001100000100110101101111001101110001000011100111121222112111212221112212122221211222122212111211211122111122112212222111111111111111111111111", "positions_angstrom": [[4.356, 8.592, 11.877], [10.354, 1.026, 10.25], [1.875, 8.0, 13.402], [9.895, 1.526, 6.232], [6.595, 1.923, 12.238], [2.95, 8.216, 5.51], [4.952, 7.092, 12.1], [3.954, 6.67, 8.935], [9.251, 2.603, 12.315], [8.044, 1.665, 12.945], [7.539, 0.433, 5.464], [5.524, 9.154, 5.435], [1.369, 7.229, 12.067], [8.316, 4.594, 7.876], [6.811, 9.015, 10.763], [4.426, 3.384, 8.758], [2.57, 0.706, 14.552], [7.241, 4.515, 9.045], [2.009, 2.524, 10.454], [0.412, 2.685, 6.775], [1.203, 8.597, 7.421], [1.874, 0.763, 8.399], [1.94, 2.366, 6.359], [7.389, 5.857, 9.931], [8.184, 6.431, 11.225], [10.326, 4.081, 6.21], [7.068, 9.426, 5.905], [8.041, 10.284, 8.505], [0.317, 2.795, 8.404], [5.982, 8.196, 9.634], [1.093, 0.241, 14.057], [9.375, 7.399, 7.456], [2.1, 6.208, 7.004], [9.219, 7.242, 5.838], [4.06, 9.236, 6.165], [2.875, 1.327, 7.209], [5.09, 1.669, 15.921], [3.12, 4.274, 8.43], [8.546, 5.795, 5.513], [6.15, 2.962, 11.09], [5.707, 9.523, 11.867], [1.636, 7.568, 6.232], [7.963, 8.035, 11.301], [5.764, 4.244, 8.405], [7.398, 3.308, 10.142], [10.048, 1.231, 11.799], [8.265, 1.59, 6.341], [4.455, 8.174, 9.127], [0.603, 6.848, 10.66], [4.808, 2.622, 10.218], [7.52, 10.257, 10.016], [0.289, 7.352, 5.305], [3.415, 0.221, 6.166], [9.754, 6.071, 11.127], [3.638, 8.78, 10.418], [9.588, 9.929, 8.169], [5.504, 4.253, 11.855], [0.835, 9.154, 13.868], [8.806, 0.291, 12.429], [7.849, 1.303, 7.919], [10.303, 8.498, 8.219], [2.657, 5.803, 8.479], [1.547, 5.982, 9.668], [7.112, 9.356, 7.537], [8.732, 4.411, 6.332], [4.313, 8.902, 7.716], [8.168, 8.371, 5.304], [1.08, 1.798, 9.437], [10.538, 0.799, 15.143], [0.097, 8.118, 9.774], [4.19, 2.051, 7.855], [7.878, 3.098, 5.839], [3.609, 9.3, 19.129], [3.247, 1.335, 17.607], [1.402, 5.766, 19.878], [3.772, 5.312, 13.758], [1.432, 4.079, 23.53], [1.021, 2.532, 19.366], [4.933, 4.08, 23.531], [1.433, 9.328, 23.531], [10.185, 1.67, 21.521], [4.741, 0.398, 19.879], [5.126, 9.672, 15.042], [8.433, 9.327, 23.53], [6.316, 8.848, 16.465], [4.574, 3.176, 17.062], [6.672, 4.288, 19.389], [4.934, 9.328, 23.531], [3.14, 5.716, 18.939], [6.684, 9.645, 21.711], [6.682, 1.672, 21.522], [10.184, 9.645, 21.71], [6.159, 7.195, 15.086], [2.059, 7.141, 14.801], [1.568, 7.774, 16.846], [3.183, 8.178, 23.102], [4.93, 6.888, 23.468], [9.933, 4.656, 18.37], [10.184, 2.928, 23.104], [10.087, 0.573, 17.782], [4.934, 5.513, 22.001], [8.436, 4.079, 23.532], [8.436, 6.886, 23.471], [4.935, 1.638, 23.478], [10.078, 6.566, 19.215], [3.183, 4.397, 21.712], [4.654, 9.598, 17.43], [6.626, 7.069, 17.614], [10.184, 4.392, 21.708], [6.684, 2.928, 23.104], [10.184, 8.177, 23.102], [6.874, 9.585, 18.448], [1.434, 6.886, 23.475], [4.935, 0.266, 22.005], [3.178, 6.924, 21.517], [5.015, 5.443, 19.85], [1.434, 1.637, 23.477], [2.876, 3.289, 15.741], [9.734, 2.591, 18.633], [6.877, 7.802, 19.501], [3.185, 1.675, 21.523], [3.229, 3.778, 18.559], [10.256, 9.864, 19.327], [3.184, 2.93, 23.106], [3.177, 7.532, 18.095], [6.489, 4.256, 17.418], [2.878, 1.975, 19.423], [6.685, 4.396, 21.713], [6.684, 6.921, 21.519], [6.757, 1.007, 19.23], [8.095, 5.82, 19.797], [1.753, 0.019, 19.835], [8.906, 8.269, 19.521], [8.435, 0.263, 22.004], [1.433, 5.515, 22.001], [4.978, 8.244, 19.93], [0.801, 4.765, 14.926], [8.434, 1.636, 23.473], [1.435, 0.265, 22.004], [1.868, 5.654, 17.076], [8.436, 5.512, 22.002], [10.187, 6.921, 21.519], [6.684, 8.178, 23.101], [3.185, 9.649, 21.714], [8.572, 0.403, 19.956], [7.934, 1.735, 14.557], [10.176, 4.94, 16.398], [10.138, 6.838, 17.082], [8.459, 5.348, 15.75], [2.239, 9.562, 16.546], [7.748, 1.589, 17.499], [3.294, 2.228, 11.508], [7.486, 5.872, 12.584], [9.979, 2.961, 16.6], [3.854, 0.193, 15.922], [1.304, 2.118, 16.029], [0.805, 8.25, 18.743], [8.064, 9.759, 15.943], [8.058, 2.936, 19.688], [4.387, 5.257, 16.493], [6.6, 5.638, 16.037], [6.147, 4.534, 14.602], [3.245, 8.809, 13.019], [0.908, 0.973, 12.637], [5.45, 2.634, 18.974], [5.641, 5.623, 13.065], [2.76, 5.072, 15.292], [8.802, 0.93, 16.064]]}, "run_times": ["melt and quench of 2 cells with the learned potential PET-MAD, 64 runs (168 atoms): 2,368 to 6,025 s each on 4 vCPUs (AMD EPYC, Intel Xeon).", "r²SCAN relaxation, 128 runs (168 atoms): 86 to 1,017 s each on 16 vCPUs (AMD EPYC, Intel Xeon).", "HSE06 single point, 4 runs (168 atoms): 381 to 480 s each on 16 vCPUs (AMD EPYC)."]}